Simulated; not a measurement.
{"formula": "WNiPt", "space_group": "Imm2", "property": "plasma frequency and Fermi velocity", "method": {"name": "r²SCAN", "program": "The DFT code and BoltzTraP2 26.3.1", "known_error": "In our tests on 28 metals, its plasma frequencies missed the measured ones by 13% in the median and were mostly too high, most of all in the magnets Fe and FeSn, at 1.7 and 2.6 times the measured."}, "notes": ["BoltzTraP2 interpolated the bands from 711 irreducible k-points. The sums over the Fermi surface are at 300 K, without spin–orbit coupling. The plasma frequency is Drude's, unscreened. All electrons are taken to have one mean free path λ, which isn't calculated. Correlations that make electrons heavier are left out."], "values": {"plasma_frequency_eV": 5.36, "rms_fermi_velocity_1e5_m_per_s": 5.26, "resistivity_times_mean_free_path_1e-16_ohm_m2": 9.74, "lowest_plasma_frequency_eV": 3.52, "highest_plasma_frequency_eV": 7.02, "resistivity_times_mean_free_path_along_best_axis_1e-16_ohm_m2": 6.01, "resistivity_times_mean_free_path_along_worst_axis_1e-16_ohm_m2": 21.6}, "structure": {"cell": {"a": 2.724, "b": 3.771, "c": 8.023}, "sites": [["W", "2a", 0, 0, 0], ["Ni", "2a", 0, 0, 0.3423], ["Pt", "2a", 0, 0, 0.673]], "relaxed_in": "r²SCAN", "starting_structure": "a calculated one from the Alexandria database"}, "ground_state": {"method": "r²SCAN", "program": "dft", "energy_above_hull_meV_per_atom": 8, "magnetic_order": "none"}, "notes_on_the_results": {"notes": ["The plasma frequency is 7.02 eV along a, 4.93 along b and 3.52 along c, with a root mean square of 5.36. On their own k-mesh, these sums have 0.55 states per eV and atom at the Fermi level.", "The resistivity times λ is 6.01 × 10⁻¹⁶ Ω m² along a, 10.5 along b and 21.6 along c, with a harmonic mean of 9.74."]}, "run_times": {"this_property": ["r²SCAN single point with band energies, 3 runs (3 atoms, 1,125 k-points): from 14 s (bands at 290 k-points) to 18 s (bands at 711 k-points) on 4 vCPUs (AMD EPYC), summing to 48 s.", "BoltzTraP2, band interpolation and Boltzmann transport, 2 runs (3 atoms, 4 bands): 9 s (290 irreducible k-points) and 9 s (711 irreducible k-points) on 4 vCPUs (AMD EPYC).", "Together these used 4.4 vCPU-minutes."]}}